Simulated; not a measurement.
{"material": "amorphous Ge₂₄As₁₀Te₅₈Se₈", "nominal_atomic_percent": {"As": 10.0, "Ge": 24.0, "Se": 8.0, "Te": 58.0}, "how_its_cells_were_made": "A learned potential (a NEP) cooled 6 melts of about 100 atoms (starting temperature 1200 K) at 0.7 K/ps, under 0.3 GPa, and another, PET-MAD, annealed them. VASP, in r²SCAN+rVV10 without spin, then relaxed each glass's atoms and volume at 0 K. The melts were cooled under a load, which was chosen to bring six trial glasses near their measured densities. So fast a quench leaves more disorder than a real glass has, and the composition may really crystallise or unmix.", "cell": "Number 4 of 6. One cell's values scatter about the glass's.", "atoms_in_the_cell": {"As": 10, "Ge": 24, "Se": 8, "Te": 58}, "structure": {"method": "A learned potential's quench, last relaxed in r²SCAN+rVV10 by our DFT code.", "cubic_cell_side_angstrom": 14.867, "positions_angstrom": {"As": [[10.59, 9.35, 1.16], [4.03, 14.83, 10.29], [13.23, 5.74, 11.78], [13.63, 8.96, 9.73], [13.95, 1.26, 4.26], [13.95, 8.46, 7.36], [5.43, 9.88, 0.48], [5.29, 0.7, 8.26], [7.24, 14.04, 8.43], [10.12, 7.47, 8.2]], "Ge": [[13.9, 6.04, 7.7], [7.4, 6.85, 13.03], [2.08, 10.4, 5.54], [1.12, 13.75, 4.06], [7.49, 1.82, 5.11], [10.5, 12.49, 11.32], [11.45, 7.06, 13.0], [0.24, 13.41, 12.0], [12.31, 1.73, 2.44], [1.3, 2.28, 3.73], [5.43, 8.92, 6.98], [7.53, 9.75, 10.85], [4.73, 7.42, 10.75], [8.78, 0.94, 12.05], [0.74, 13.55, 7.74], [13.09, 3.07, 5.72], [6.85, 13.09, 0.64], [0.78, 10.37, 2.0], [6.24, 2.82, 9.11], [9.61, 3.11, 7.89], [1.86, 7.64, 8.41], [13.52, 11.46, 9.43], [11.2, 9.11, 9.71], [13.54, 3.66, 14.46]], "Se": [[2.36, 14.32, 6.19], [14.24, 5.14, 5.5], [10.62, 11.36, 9.0], [0.95, 5.37, 8.97], [10.49, 9.04, 12.0], [12.34, 3.58, 12.36], [7.4, 7.2, 10.63], [2.45, 0.49, 2.67]], "Te": [[5.38, 2.98, 3.13], [14.63, 11.46, 6.27], [0.49, 1.15, 11.65], [12.24, 0.25, 0.29], [9.66, 7.23, 2.5], [1.85, 1.08, 9.23], [12.65, 7.95, 0.28], [9.32, 12.1, 5.12], [7.39, 4.78, 2.43], [13.45, 2.21, 8.19], [9.52, 13.46, 2.75], [2.42, 9.79, 12.87], [2.79, 11.59, 3.28], [9.06, 0.46, 7.12], [2.61, 3.2, 0.09], [8.48, 8.14, 4.78], [0.23, 5.6, 13.72], [2.7, 2.79, 5.95], [8.22, 3.17, 10.77], [4.27, 4.0, 10.4], [6.81, 11.11, 2.37], [2.18, 7.92, 4.87], [10.63, 3.88, 5.26], [7.17, 13.73, 11.95], [13.01, 11.8, 12.15], [4.6, 1.83, 12.08], [8.79, 1.65, 14.64], [4.77, 12.15, 14.2], [7.7, 9.8, 7.88], [1.33, 13.12, 14.37], [12.09, 4.23, 1.7], [11.54, 8.46, 6.26], [8.88, 12.63, 13.82], [5.68, 14.74, 4.64], [4.82, 10.1, 10.7], [13.99, 12.21, 1.11], [4.46, 6.71, 8.13], [5.5, 6.5, 1.44], [7.6, 9.3, 13.89], [11.03, 0.23, 10.97], [14.24, 8.79, 3.58], [9.48, 5.46, 13.7], [13.09, 14.36, 7.98], [6.32, 0.85, 0.57], [10.02, 1.29, 3.69], [1.89, 8.55, 0.47], [6.67, 12.6, 6.08], [0.02, 1.43, 14.86], [11.61, 5.37, 8.88], [7.16, 4.08, 7.01], [4.09, 4.84, 4.81], [12.02, 10.55, 3.03], [5.58, 8.41, 4.43], [1.39, 12.08, 9.96], [1.76, 7.57, 11.32], [5.22, 5.53, 13.73], [3.72, 10.85, 7.51], [1.4, 4.42, 2.2]]}}, "density": {"method": "The volume that VASP's r²SCAN+rVV10 gave after the learned potential's quench.", "known_error": "It was about 4% under the measured density in 32 chalcogenide glasses and films.", "g_per_cm3": 5.32}, "thermal_conductivity": {"method": "Calculated by the harmonic theory of Allen and Feldman, in r²SCAN+rVV10 without spin, by our plane-wave PAW DFT code. That relaxed the cell's atoms again at its volume, to 0.003 eV/Å, and found its force constants by perturbation theory, at 300 eV and Γ. They were interpolated to 4×4×4 wavevectors. The long-ranged forces of the Born charges are left out in this cell, where the filled and empty levels at that k-point, which may be a defect's, lie within 0.5 eV, and the levels there are smeared by 0.05 eV. A mode's diffusivity sums its couplings to the others by the heat flux, and we gave that sum's delta function a Gaussian's standard deviation of 0.3 meV, which is four spacings of the lower half of the modes. The modes have Bose–Einstein statistics, and the structure is frozen at every temperature. Anharmonicity, the long free paths of sound waves, any electrons' heat and a film's interfaces are left out.", "known_error": "It usually reads low, and it failed its check on changes. For about 35 chalcogenide glasses and films at room temperature, it gave a median of about 0.75 of the measured value, and 0.6 to 1.15 for eight in ten. Most bulk selenides read about 0.7, as did Ge₂Sb₂Te₅, the best-measured film, while one laboratory's films and two Te-rich glasses mostly read high. It followed the changes among bulk Ge–Ga–Se glasses, but among like tellurides it did worse than assuming none. Other temperatures are unchecked, and many such glasses soften or crystallise below 600 K.", "cautions": ["Some of these results are doubtful; see the notes after them."], "at_300_k_w_per_m_k": 0.131, "along_x_y_and_z_at_300_k_w_per_m_k": [0.137, 0.115, 0.142], "by_temperature_w_per_m_k": {"100 K": 0.124, "150 K": 0.128, "200 K": 0.13, "250 K": 0.131, "300 K": 0.131, "400 K": 0.132, "500 K": 0.132, "600 K": 0.132}, "notes_on_the_results": {"cautions": ["In this cell, some interpolated modes away from Γ are imaginary, and are left out."]}}, "run_times": ["r²SCAN+rVV10 relaxation, perturbation theory and Allen–Feldman sums in our DFT code (100 atoms): 2,550 s on 16 vCPUs (AMD EPYC)."]}